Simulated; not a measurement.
{"formula": "K6CoSe4", "space_group": "P6_3mc", "property": "altermagnetism and spin splitting", "method": {"name": "r²SCAN+rVV10", "program": "dft", "known_error": "Its classing of a given order agreed with a second analysis for all 137 antiferromagnets in our tests, and r²SCAN overstated the largest splitting by 40% in the one metal that we set against photoemission (Yang et al., arXiv:2405.12575)."}, "notes": ["These values belong to the calculated collinear order, which may well not be the real one, and another order would have others.", "In the calculated order, spins are opposed in all of the Co–Co pairs at 7.02 Å and in none at 7.80 Å. The real crystal's pattern can be another.", "A mean splitting is over a k-mesh with points where symmetry allows no splitting, which in our tests made it typically 5% too low, and can hide most of a small one.", "The remaining notes are on the crystal's structure and ground state.", "Without a U, the gap in r²SCAN+rVV10 of a compound with moments on an open d shell can be several times too narrow.", "r²SCAN+rVV10 can choose the wrong magnetic order, or give one to a crystal that really has none."], "structure": {"cell": {"a": 10.106, "c": 7.803}, "sites": [["K", "6c", 0.147, 0.853, 0], ["K", "6c", 0.4736, 0.5264, 0.3174], ["Co", "2b", "1/3", "2/3", 0.7021], ["Se", "2b", "1/3", "2/3", 0.0201], ["Se", "6c", 0.198, 0.802, 0.6028]], "relaxed_in": "r²SCAN+rVV10", "starting_structure": "a calculated one from the Materials Project"}, "values": {"is_altermagnet": true, "largest_spin_moment_within_a_sphere_μB": 2.42, "wave_type": "g", "mean_splitting_in_the_top_1_eV_of_filled_states_eV": 0.001, "mean_splitting_in_the_bottom_1_eV_of_empty_states_eV": 0.001, "largest_splitting_in_those_filled_states_eV": 0.013, "is_clearly_below_other_sorts_of_order": false, "best_other_order_less_best_altermagnet_meV_per_magnetic_atom": 0.1}, "ground_state": {"method": "r²SCAN+rVV10", "program": "dft", "energy_above_hull_meV_per_atom": 0, "magnetic_order": "antiferromagnetic"}, "notes_on_the_results": {"notes": ["It is an altermagnet, of g-wave type. No translation or inversion takes one spin's atoms to the other's, but a sixfold screw rotation does. So the two spins' bands are split, with a sign that changes across four surfaces through Γ. Of the orders that were searched, the best that isn't an altermagnet lies within 0.5 meV per Co of it, which is too close to rank. That compares the best order of each sort on the structure and k-points of the search's rougher runs, and so leaves out what each gains by relaxing. An order that alternates from cell to cell is no altermagnet. For each of the 3 distinct ways to double the cell, the one that is most like this order was also run, with no atom moved from this order's own relaxed structure. The lowest of those, which alternates across the (100) planes, lies within 0.5 meV per Co of it, which is too close to rank. The energy that is given for the best other order counts the lowest of the doubled cells too.", "The splittings leave out spin–orbit coupling, and are between each band and the same band of the other spin at its k-point. The largest splitting found in the top 1 eV of the filled states is 0.013 eV, between −0.50 and −0.49 eV from the valence top, at a point near k = (0.25, 0, 0.33). Bands are paired in order of energy, which understates a splitting where they cross. Here k is in the reciprocal axes of the conventional cell."]}, "run_times": {"this_property": ["r²SCAN+rVV10 single point, 4 runs (spin-polarised): from 35 s (22 atoms, 4×4×4 k-mesh) to 1.7 min (44 atoms, 32 k-points) on 16 vCPUs (AMD EPYC), summing to 4.5 min."]}}